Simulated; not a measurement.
{"material": "amorphous Al₃₀Si₃₀Y₂₆P₁₄ oxide", "nominal_atomic_percent": {"Al": 10.75, "O": 64.16, "P": 5.02, "Si": 10.75, "Y": 9.32}, "how_its_cells_were_made": "The learned potential PET-MAD-S 1.6 cooled 6 melts of about 101 atoms (starting temperature 3800 to 4400 K) at 84 to 97 K/ps, with its pressure corrected to DFT's, to 45% of their starting temperature, and then to 300 K in a few ps. VASP, in r²SCAN+rVV10 without spin, then relaxed each glass's atoms and volume at 0 K. Springs kept the hot anions from pairing. So fast a quench leaves more disorder than a real glass has, and the composition may really crystallise or unmix.", "cell": "Number 2 of 6. One cell's values scatter about the glass's.", "atoms_in_the_cell": {"Al": 10, "O": 63, "P": 5, "Si": 11, "Y": 9}, "structure": {"method": "A learned potential's quench, last relaxed in r²SCAN+rVV10 by our DFT code.", "cubic_cell_side_angstrom": 10.798, "positions_angstrom": {"Al": [[4.68, 1.0, 9.03], [6.25, 5.28, 4.67], [0.55, 3.19, 1.69], [8.72, 3.96, 6.57], [4.34, 6.01, 6.74], [3.69, 2.39, 1.05], [2.04, 10.09, 8.82], [7.72, 1.87, 8.76], [3.69, 10.12, 0.44], [7.36, 6.44, 1.81]], "O": [[2.96, 4.67, 9.62], [0.62, 6.15, 1.25], [7.3, 4.99, 0.85], [4.48, 2.26, 10.23], [9.38, 5.26, 7.53], [1.48, 10.73, 3.56], [2.64, 6.03, 6.88], [5.82, 9.87, 5.74], [4.12, 1.34, 7.42], [4.04, 9.41, 3.78], [6.32, 2.89, 8.15], [7.69, 8.37, 5.36], [10.71, 1.44, 5.19], [8.64, 0.32, 8.92], [4.66, 4.28, 6.79], [5.29, 10.22, 1.04], [2.09, 6.57, 4.32], [1.63, 2.28, 9.92], [6.29, 8.51, 9.54], [7.23, 9.8, 2.84], [8.79, 2.4, 7.33], [2.08, 3.07, 7.53], [9.72, 0.27, 3.31], [7.06, 4.36, 6.02], [6.06, 2.06, 5.51], [10.64, 9.78, 5.19], [7.46, 9.31, 7.67], [9.76, 3.85, 1.28], [2.78, 0.8, 0.91], [1.94, 8.36, 8.56], [10.1, 5.86, 3.47], [7.11, 6.23, 3.52], [3.66, 10.4, 9.47], [7.88, 2.98, 10.17], [0.1, 8.08, 2.77], [6.33, 0.47, 9.1], [0.53, 7.41, 6.39], [5.15, 4.19, 3.83], [8.17, 10.78, 5.77], [7.12, 2.67, 2.81], [0.27, 1.55, 1.24], [4.52, 1.88, 2.71], [4.94, 3.82, 1.35], [1.66, 0.42, 7.46], [6.37, 7.86, 1.58], [0.93, 10.58, 10.06], [6.72, 5.98, 8.93], [2.69, 8.77, 0.81], [9.2, 5.3, 10.02], [0.07, 6.72, 8.93], [0.37, 4.27, 9.0], [4.93, 7.29, 7.81], [2.75, 1.74, 5.32], [9.26, 3.77, 4.87], [9.02, 7.09, 1.66], [3.32, 6.52, 1.99], [0.58, 4.94, 5.65], [5.11, 6.49, 5.23], [10.31, 9.18, 8.0], [2.31, 3.49, 1.44], [7.75, 9.81, 0.12], [4.78, 6.61, 10.21], [0.76, 3.73, 3.36]], "P": [[7.25, 9.61, 6.2], [0.19, 0.22, 4.29], [10.42, 6.73, 2.2], [5.75, 7.14, 9.1], [10.14, 5.37, 8.84]], "Si": [[1.52, 6.27, 5.8], [7.38, 9.99, 9.29], [6.67, 9.46, 1.3], [8.57, 4.14, 0.26], [10.58, 4.52, 4.33], [5.87, 3.23, 6.62], [1.91, 3.6, 9.04], [0.5, 7.98, 7.9], [2.62, 1.67, 6.9], [5.61, 3.11, 2.67], [1.3, 1.04, 0.16]], "Y": [[8.27, 1.75, 4.34], [2.35, 8.44, 2.95], [2.64, 6.74, 10.75], [10.11, 0.33, 7.22], [9.1, 9.0, 3.74], [3.01, 4.82, 3.1], [4.39, 0.64, 4.61], [5.52, 4.27, 10.0], [5.76, 8.2, 3.97]]}}, "density": {"method": "The volume that VASP's r²SCAN+rVV10 gave after the learned potential's quench.", "known_error": "It was 4% from the measured density (root mean square) in 45 oxide glasses and dense films.", "g_per_cm3": 3.35}, "thermal_conductivity": {"method": "Calculated by the harmonic theory of Allen and Feldman, in r²SCAN+rVV10 without spin, by our plane-wave PAW DFT code. That relaxed the cell's atoms again at its volume, to 0.003 eV/Å, and found its force constants by perturbation theory, at 500 eV and Γ. They were interpolated to 4×4×4 wavevectors, with the long-ranged forces of the Born charges. A mode's diffusivity sums its couplings to the others by the heat flux, and we gave that sum's delta function a Gaussian's standard deviation of 1.4 meV, which is four spacings of the lower half of the modes. The modes have Bose–Einstein statistics, and the structure is frozen at every temperature. Anharmonicity, the long free paths of sound waves, any electrons' heat and a film's interfaces are left out.", "known_error": "It usually reads low, and it failed its check on films. For about 55 bulk oxide glasses at room temperature, it gave a median 0.8 of the measured value, and 0.65 to 1.1 for eight in ten. About a quarter of those were measured as diffusivities, which we multiplied by our own heat capacities. For 19 oxide and nitride films the median was 0.8 too, but that range was 0.5 to 1.6, and it predicted the changes between one laboratory's films no better than assuming none. In–Zn and In–Ga–Zn oxides read 0.45 to 0.75, and no oxide of Hf or Zr could be checked. Other temperatures are nearly unchecked, and the cold values can be much lower still, as Si₃N₄'s was at 100 K.", "at_300_k_w_per_m_k": 0.809, "along_x_y_and_z_at_300_k_w_per_m_k": [0.823, 0.802, 0.803], "by_temperature_w_per_m_k": {"100 K": 0.417, "150 K": 0.569, "200 K": 0.676, "250 K": 0.753, "300 K": 0.809, "400 K": 0.884, "500 K": 0.929, "600 K": 0.958}}, "dielectric_response": {"method": "Perturbation theory in r²SCAN+rVV10 by our DFT code, on a shifted 2×2×2 mesh, with the ions' part from the harmonic modes at Γ. One soft mode can dominate that part in a cell.", "known_error": "These weren't themselves checked against measurements. In 356 oxide cells both constants were a median 2% above those of a method in VASP, whose static constant erred by about 25% against measured oxides. That one was 1.6 to 1.8 times too high for five of nine films with much La or Zr, and only 0.4 to 0.6 of the four highest measured constants, those of Nb₂O₅, SrTa₂O₆, LaLuO₃ and a bismuth borate.", "electronic_dielectric_constant": 2.77, "static_dielectric_constant": 8.78, "mean_born_charges_e": {"Al": 2.73, "O": -1.79, "P": 3.47, "Si": 3.28, "Y": 3.58}}, "run_times": ["r²SCAN+rVV10 relaxation, perturbation theory with a field and Allen–Feldman sums in our DFT code (98 atoms): 439 s on 16 vCPUs (AMD EPYC)."]}